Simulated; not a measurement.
{"formula": "Rb2BaPu2O7", "space_group": "I4/mmm", "property": "magnetic ground state among collinear orders", "method": {"name": "r²SCAN+U (U = 1 eV on Pu)", "program": "dft", "known_error": "Our tests don't give its error for the magnetic order of a compound of Np or Pu, and it can choose the wrong order, or give one to a crystal that really has none."}, "notes": ["The moments are spins alone, and a site's is that within a sphere whose radius is about 0.4 of its atom's shortest bond.", "A label such as O2 counts that element's sites, in the structure's order.", "The values with spin–orbit coupling rest on a further run, with no atom moved and the spins started along c. All the others leave it out. A small change in an actinide's spin doesn't show that the coupling matters little.", "The moments on plutonium are the spins alone, without the orbital moment, which opposes the spin and is usually as large or larger. The real moments on plutonium, and their order, may be quite different, or they may vanish."], "caution": "Some of these results are doubtful; see the notes after them.", "structure": {"cell": {"a": 4.356, "c": 22.578}, "sites": [["Rb", "4e", 0, 0, 0.1913], ["Ba", "2a", 0, 0, 0], ["Pu", "4e", 0, 0, 0.4044], ["O", "2b", 0, 0, 0.5], ["O", "4e", 0, 0, 0.3173], ["O", "8g", 0, 0.5, 0.0873]], "relaxed_in": "r²SCAN+U (U = 1 eV on Pu)", "starting_structure": "a calculated one from the Alexandria database"}, "values": {"magnetic_order": "antiferromagnetic", "net_moment_μB_per_formula_unit": 0.0, "site_moments_μB": {"Pu": [2.66, -2.66], "O2": [0.09, -0.09], "O3": [0.05, -0.05, 0.0]}, "with_spin_orbit": {"sizes_of_spin_moments_μB": {"Pu": 2.46}}, "without_it_on_the_same_k_points": {"sizes_of_spin_moments_μB": {"Pu": 2.66}}}, "ground_state": {"method": "r²SCAN+U", "program": "dft", "energy_above_hull_meV_per_atom": 0}, "notes_on_the_results": {"notes": ["By their coarse meshes of k-points, the list's energies can be several meV off.", "Spins are opposed in all of the Pu–Pu pairs at 4.32 Å and in half at 4.36 Å. The pairs that O bridges at over 140° are Pu–O–Pu at 4.32 Å (180°), all opposed; and Pu–O–Pu at 4.36 Å (170°), half opposed.", "This is the lowest state found from 13 collinear starts. The list's distances and energies, per Pu, are from rougher runs with fewer k-points, on the structure relaxed from parallel spins. With the two compared states relaxed and with the full k-points, this state lies 22 meV per Pu below parallel spins. The list leaves out further states, from −15.3 up.", "An order of the f orbitals shifts atoms by up to 0.04 Å, which is averaged out in the structure that is given.", "The electrons with a U may settle in several states, and this is the lowest that a search found in this cell. The orbitals with a U have less symmetry than the starting structure, and the atoms were free to follow. A run that starts from free atoms' orbitals, with high parallel spins, ends instead in a metal. That lies 61 meV per atom above the lowest state that a search of the orbitals finds, with both on a starting guess that a learned potential had relaxed and DFT hadn't."]}}